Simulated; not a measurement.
{"material": "amorphous SiO₂/largely crystalline HfO₂ with an oxide layer of 50% Ca and 50% Zr", "family": "dipole layers between amorphous silica and largely crystalline hafnia", "design": {"dopant": "Zr", "codopant": "Ca", "share": 50}, "added_cations_1e14_per_cm2": {"Ca": 3.63, "Zr": 3.63}, "method": "Learned potentials made this structure. NEP89 quenched the two films, and PET-MAD relaxed them, and then, with every mass set to 25 u, melted the middle of the stack at 5000 K, held it at 3200 K for 4.5 ps, cooled it to 1400 K in 9 ps and then to 100 K, and relaxed it. r²SCAN at 500 eV (PAW, Γ point, dipole correction) then relaxed it for up to 12 steps, towards 0.12 eV/Å. Atoms tagged 0 stayed where the potentials put them, and those tagged 2 moved as one body. The undoped stacks' and crystalline oxides' values were calculated beforehand in the DFT code, with the same PAW files. A threshold shift is the vacuum step of a blank, which is the same stack with a layer of HfO₂, less this stack's.", "check_against_measurements": "This method missed its check: for six elements, differences between mean shifts were 0.32 V off, where 0.25 was allowed and predicting no change gives 0.44. That supports a large change's direction, and not its size. The other quantities are unchecked. No measured shift was compared for Ca. No measured shift was compared for Zr.", "limits": "There is no silicon channel, gate metal or fixed charge, and the layer was put at the interface by hand. The potentials have no explicit long-range electrostatics. PET-MAD's energies favour large dipoles more than r²SCAN's do, so it probably exaggerates differences between layers. The slab's free faces can set its gap. The melt's height is fixed by an assumed volume for each oxide, which the added thickness mostly repeats.", "note": "This is one small glass. Its step scatters from glass to glass by 0.6 to 1.2 V, depending on the layer, so only the mean of many is a prediction. A state's shares are as the DFT code divides it among the atoms, and another division would give other shares.", "zero_of_the_shifts": "The blank only adds HfO₂ to HfO₂, which should shift nothing, yet its vacuum step lies 0.26 ± 0.05 V from that of the stack with no layer, for an unknown cause. So the zero of these shifts is unsure by about that much, and those from the blank were mostly more negative than the measured ones.", "threshold_shift_of_all_cells_V": {"mean": -0.482, "standard_error": 0.075, "cells": 127, "mean_from_the_stack_with_no_layer": -0.213}, "r2SCAN": {"vacuum_step_hafnia_less_silica_eV": -1.065, "slab_gap_eV": 3.72, "highest_filled_state_shares": {"Si": 0.04, "O": 0.94, "Hf": 0.0, "Zr": 0.0, "Ca": 0.01}, "lowest_empty_state_shares": {"Si": 0.01, "O": 0.35, "Hf": 0.14, "Zr": 0.5, "Ca": 0.0}, "threshold_shift_V": -0.415, "largest_force_left_eV_per_angstrom": 0.084, "dopants": {"Ca": {"effective_coordination_number": 4.21, "oxygen_bond_angstrom": 2.33, "share_of_its_oxygens_on_Si": 0.75, "share_of_its_oxygens_on_Hf": 0.31}, "Zr": {"effective_coordination_number": 5.08, "oxygen_bond_angstrom": 2.084, "share_of_its_oxygens_on_Si": 0.32, "share_of_its_oxygens_on_Hf": 0.63}}, "Si_O_Si_bridges": 41, "oxygens_on_one_Si": 14, "O_O_bonds": 0}, "structure_from_the_learned_potentials": {"cell_angstrom": [10.5, 10.5, 29.0], "elements": "Si O Si O O O O O O Si O O Si O O O Si O O O Si O O O Si O O O O O Si O Si Si Si Si Si Si O O O O O Si Si O O O Si O O Si O Si Si O O Si O Si O O O O Si O O O O O Si O O Hf O O O O O O O O Hf Hf O Hf O O Hf O O O O O O O O O Hf Hf Hf Hf Hf Hf Hf O Hf O O O O O Hf Hf Hf Hf O O O Hf O O O Hf O O O Hf O O O O O Hf Hf O O O O Hf O Hf O O O O Zr O O O O O O Ca Ca Ca Ca O Zr Zr O Zr O O", "tags": "00101001100001000111111100000101000011100011011011010110011001000110111021122122111211212121211222121211122111121121221122221122221212211212122111111111111111111111", "positions_angstrom": [[4.132, 8.754, 6.083], [2.688, 8.373, 5.381], [9.659, 1.764, 13.729], [7.721, 10.191, 6.444], [7.888, 1.566, 16.298], [3.812, 10.216, 6.69], [1.936, 1.716, 6.201], [1.894, 1.943, 10.771], [3.816, 8.691, 12.523], [5.612, 3.394, 6.794], [0.353, 2.418, 8.291], [10.269, 0.332, 6.797], [8.254, 7.881, 8.618], [9.199, 2.781, 10.465], [8.756, 3.938, 8.053], [3.432, 5.638, 8.501], [9.342, 2.672, 8.884], [3.761, 0.065, 10.757], [3.921, 5.223, 11.931], [6.74, 1.954, 10.705], [3.011, 9.081, 11.136], [6.129, 4.464, 10.761], [8.318, 2.149, 12.853], [1.817, 6.136, 10.415], [0.407, 1.832, 6.752], [3.043, 1.366, 8.47], [9.001, 9.326, 8.601], [4.945, 4.82, 6.371], [0.233, 7.231, 5.702], [0.256, 8.091, 16.18], [9.237, 6.753, 6.141], [3.368, 8.08, 9.886], [8.638, 3.799, 6.426], [2.546, 6.866, 9.126], [3.883, 5.871, 6.946], [1.753, 7.31, 6.228], [2.285, 5.589, 11.933], [5.512, 5.468, 11.887], [4.359, 2.514, 10.447], [9.83, 2.774, 5.925], [2.514, 5.866, 6.051], [5.71, 3.415, 8.399], [3.085, 2.337, 13.221], [1.787, 2.566, 12.274], [7.04, 8.724, 6.225], [6.358, 5.283, 13.262], [0.494, 1.749, 12.835], [8.46, 1.379, 8.406], [5.799, 3.114, 9.985], [8.761, 0.164, 11.209], [4.424, 7.41, 6.971], [10.452, 6.489, 16.049], [5.634, 8.903, 5.42], [7.097, 7.928, 11.583], [8.294, 1.657, 11.275], [9.16, 6.843, 7.764], [8.917, 5.226, 5.713], [3.204, 1.425, 10.043], [7.959, 7.727, 10.205], [3.354, 1.25, 6.902], [6.888, 8.104, 7.746], [1.503, 4.152, 12.145], [7.098, 3.296, 6.129], [4.581, 2.198, 6.39], [8.854, 0.055, 7.556], [9.32, 6.185, 14.96], [6.342, 9.3, 12.202], [1.863, 7.658, 7.848], [8.113, 7.542, 12.798], [2.844, 8.841, 16.089], [5.177, 8.96, 13.355], [8.114, 7.74, 5.478], [9.076, 1.537, 23.565], [6.642, 1.59, 18.267], [8.018, 4.984, 20.075], [6.268, 1.535, 23.615], [9.077, 5.04, 23.562], [10.404, 8.464, 19.174], [1.338, 3.286, 21.803], [3.833, 8.536, 23.566], [7.964, 8.472, 19.908], [5.058, 5.104, 19.26], [3.919, 6.883, 19.41], [10.372, 10.284, 23.192], [1.271, 5.487, 16.01], [5.734, 5.09, 17.281], [3.828, 1.542, 23.561], [5.02, 7.098, 17.579], [7.705, 1.537, 22.092], [5.215, 1.516, 19.738], [3.869, 6.785, 21.606], [9.988, 6.075, 17.594], [9.083, 8.538, 23.566], [5.25, 3.046, 17.719], [2.283, 6.848, 18.091], [3.825, 5.04, 23.567], [6.266, 5.035, 23.616], [3.862, 3.293, 21.606], [8.697, 3.446, 16.329], [5.122, 6.786, 23.192], [9.028, 6.62, 19.435], [2.456, 5.037, 22.09], [9.248, 3.308, 19.564], [1.42, 8.678, 17.803], [4.027, 3.312, 19.435], [6.588, 3.287, 21.802], [10.374, 6.786, 23.187], [10.463, 1.493, 19.58], [7.776, 3.351, 18.15], [7.936, 1.521, 19.936], [2.581, 10.364, 18.088], [9.114, 3.285, 21.608], [1.297, 5.046, 18.247], [1.415, 1.618, 18.112], [7.704, 5.037, 22.092], [4.054, 10.294, 19.539], [9.116, 10.285, 21.608], [1.018, 5.037, 23.613], [10.487, 4.979, 19.745], [9.344, 10.22, 19.497], [1.017, 1.535, 23.619], [6.274, 8.538, 23.617], [6.591, 10.285, 21.8], [5.117, 3.287, 23.19], [2.444, 1.476, 16.159], [5.227, 10.482, 17.572], [6.592, 6.788, 21.805], [5.124, 10.285, 23.19], [1.341, 10.287, 21.804], [3.867, 10.283, 21.609], [2.697, 8.604, 19.923], [9.117, 6.788, 21.606], [10.487, 10.484, 17.478], [2.46, 8.538, 22.092], [2.454, 1.537, 22.093], [2.658, 1.616, 19.863], [2.67, 5.06, 19.928], [1.344, 6.788, 21.798], [9.886, 2.876, 14.864], [10.368, 3.285, 23.192], [9.498, 0.224, 14.31], [7.709, 8.537, 22.093], [1.024, 8.535, 23.615], [5.224, 8.62, 19.596], [2.031, 6.498, 13.199], [5.826, 6.963, 11.365], [8.865, 10.159, 16.164], [4.304, 5.01, 15.963], [2.488, 3.399, 17.976], [7.663, 8.576, 16.057], [4.897, 10.326, 14.256], [7.852, 10.243, 18.09], [1.48, 9.277, 11.392], [5.004, 1.365, 12.498], [2.65, 3.579, 15.298], [10.059, 9.283, 12.284], [3.258, 6.846, 15.058], [5.556, 7.719, 14.317], [6.635, 8.378, 18.077], [3.769, 0.01, 16.085], [7.273, 4.855, 15.884], [7.36, 6.554, 14.476], [10.386, 3.273, 17.647], [7.461, 6.605, 18.117]]}, "structure_after_r2SCAN": {"cell_angstrom": [10.5, 10.5, 29.0], "elements": "Si O Si O O O O O O Si O O Si O O O Si O O O Si O O O Si O O O O O Si O Si Si Si Si Si Si O O O O O Si Si O O O Si O O Si O Si Si O O Si O Si O O O O Si O O O O O Si O O Hf O O O O O O O O Hf Hf O Hf O O Hf O O O O O O O O O Hf Hf Hf Hf Hf Hf Hf O Hf O O O O O Hf Hf Hf Hf O O O Hf O O O Hf O O O Hf O O O O O Hf Hf O O O O Hf O Hf O O O O Zr O O O O O O Ca Ca Ca Ca O Zr Zr O Zr O O", "tags": "00101001100001000111111100000101000011100011011011010110011001000110111021122122111211212121211222121211122111121121221122221122221212211212122111111111111111111111", "positions_angstrom": [[4.132, 8.754, 6.083], [2.688, 8.373, 5.381], [9.562, 1.684, 13.629], [7.721, 10.191, 6.444], [7.555, 1.479, 15.939], [3.812, 10.216, 6.69], [1.936, 1.716, 6.201], [1.792, 1.983, 10.665], [3.543, 8.673, 12.474], [5.612, 3.394, 6.794], [0.353, 2.418, 8.291], [10.269, 0.332, 6.797], [8.254, 7.881, 8.618], [9.16, 2.761, 10.461], [8.756, 3.938, 8.053], [3.432, 5.638, 8.501], [9.342, 2.672, 8.884], [3.649, 0.076, 10.761], [3.723, 5.287, 11.802], [6.667, 1.972, 10.665], [2.858, 9.105, 11.051], [5.993, 4.488, 10.725], [8.206, 2.128, 12.801], [1.675, 6.145, 10.317], [0.407, 1.832, 6.752], [3.043, 1.366, 8.47], [9.001, 9.326, 8.601], [4.945, 4.82, 6.371], [0.233, 7.231, 5.702], [-0.162, 8.041, 15.931], [9.237, 6.753, 6.141], [3.349, 8.073, 9.877], [8.638, 3.799, 6.426], [2.546, 6.866, 9.126], [3.883, 5.871, 6.946], [1.753, 7.31, 6.228], [2.088, 5.6, 11.841], [5.312, 5.525, 11.771], [4.288, 2.523, 10.451], [9.83, 2.774, 5.925], [2.514, 5.866, 6.051], [5.71, 3.415, 8.399], [2.948, 2.319, 13.12], [1.656, 2.556, 12.173], [7.04, 8.724, 6.225], [6.085, 5.334, 13.168], [0.381, 1.707, 12.716], [8.46, 1.379, 8.406], [5.722, 3.122, 9.971], [8.613, 0.136, 11.162], [4.424, 7.41, 6.971], [10.11, 6.426, 15.805], [5.634, 8.903, 5.42], [6.913, 7.974, 11.506], [8.204, 1.644, 11.222], [9.16, 6.843, 7.764], [8.917, 5.226, 5.713], [3.137, 1.438, 10.036], [7.894, 7.76, 10.197], [3.354, 1.25, 6.902], [6.888, 8.104, 7.746], [1.351, 4.143, 12.09], [7.098, 3.296, 6.129], [4.581, 2.198, 6.39], [8.854, 0.055, 7.556], [9.027, 6.021, 14.713], [6.094, 9.32, 12.111], [1.863, 7.658, 7.848], [7.882, 7.603, 12.753], [2.413, 8.815, 15.825], [4.922, 8.973, 13.254], [8.114, 7.74, 5.478], [8.606, 1.47, 23.247], [6.216, 1.503, 17.949], [7.546, 4.916, 19.742], [5.798, 1.468, 23.297], [8.607, 4.973, 23.245], [9.951, 8.401, 18.896], [0.868, 3.219, 21.486], [3.363, 8.469, 23.248], [7.494, 8.416, 19.59], [4.62, 5.028, 18.967], [3.499, 6.808, 19.098], [9.902, 10.217, 22.874], [0.926, 5.441, 15.807], [5.364, 4.992, 17.007], [3.358, 1.475, 23.243], [4.594, 7.021, 17.276], [7.235, 1.47, 21.774], [4.787, 1.446, 19.43], [3.399, 6.718, 21.288], [9.582, 6.028, 17.331], [8.613, 8.471, 23.248], [4.834, 2.962, 17.422], [1.868, 6.793, 17.816], [3.355, 4.973, 23.249], [5.796, 4.968, 23.298], [3.392, 3.226, 21.288], [8.339, 3.356, 16.027], [4.652, 6.72, 22.874], [8.583, 6.557, 19.129], [1.986, 4.971, 21.772], [8.802, 3.257, 19.26], [1.02, 8.634, 17.569], [3.6, 3.237, 19.131], [6.118, 3.22, 21.484], [9.904, 6.72, 22.87], [10.007, 1.43, 19.303], [7.365, 3.253, 17.81], [7.474, 1.441, 19.615], [2.174, 10.33, 17.802], [8.644, 3.218, 21.29], [0.872, 4.985, 17.997], [0.975, 1.574, 17.836], [7.234, 4.97, 21.774], [3.634, 10.231, 19.24], [8.646, 10.218, 21.29], [0.548, 4.97, 23.295], [10.035, 4.926, 19.485], [8.899, 10.164, 19.196], [0.547, 1.469, 23.301], [5.804, 8.471, 23.3], [6.121, 10.219, 21.482], [4.647, 3.22, 22.872], [1.953, 1.429, 15.894], [4.81, 10.399, 17.284], [6.122, 6.721, 21.487], [4.654, 10.218, 22.872], [0.871, 10.22, 21.486], [3.397, 10.216, 21.291], [2.242, 8.554, 19.594], [8.647, 6.721, 21.288], [10.089, 10.415, 17.237], [1.99, 8.471, 21.774], [1.984, 1.47, 21.775], [2.216, 1.563, 19.567], [2.232, 4.995, 19.632], [0.874, 6.722, 21.48], [9.791, 2.762, 14.792], [9.898, 3.218, 22.874], [9.366, 0.126, 14.128], [7.239, 8.47, 21.775], [0.554, 8.468, 23.297], [4.777, 8.543, 19.299], [1.758, 6.522, 13.071], [5.67, 6.996, 11.205], [8.542, 10.036, 15.883], [3.957, 4.916, 15.687], [2.073, 3.346, 17.684], [7.347, 8.445, 15.769], [4.638, 10.35, 14.128], [7.442, 10.167, 17.75], [1.31, 9.298, 11.148], [4.943, 1.444, 12.508], [2.221, 3.565, 15.095], [9.913, 9.155, 12.103], [3.016, 6.828, 14.897], [5.259, 7.723, 14.202], [6.192, 8.324, 17.784], [3.302, -0.006, 15.814], [6.923, 4.778, 15.644], [7.094, 6.578, 14.382], [9.973, 3.234, 17.42], [7.027, 6.553, 17.796]]}, "run_times": ["melt and quench of 2 cells with the learned potential PET-MAD, 64 runs (164 atoms): 1,963 to 5,732 s each on 4 vCPUs (AMD EPYC, Intel Xeon).", "r²SCAN relaxation, 127 runs (164 atoms): 104 to 916 s each on 16 vCPUs (AMD EPYC, Intel Xeon).", "HSE06 single point, 4 runs (164 atoms): 477 to 692 s each on 16 vCPUs (AMD EPYC, Intel Xeon)."]}